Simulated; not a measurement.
{"formula": "YScO2Se", "space_group": "P2_1/m", "property": "electric field gradients and quadrupole couplings", "method": {"name": "r²SCAN", "program": "dft", "known_error": "In our tests on 74 crystals, 83 quadrupole couplings of various elements lay typically 10% from the measured ones, and within 25% four times in five, though small ones can be far off."}, "notes": ["The gradients are for atoms at rest. Vzz is the tensor's principal value of largest size. A coupling is the size of eQVzz/h, for the isotope's tabulated quadrupole moment Q (Stone, IAEA, INDC(NDS)-0833, 2021). A site's number counts its element's sites in the structure's order.", "The remaining notes are on the crystal's structure and ground state.", "The gap in r²SCAN is typically 20 to 30% too narrow, by our tests."], "caution": "Some of these results are doubtful; see the notes after them.", "structure": {"cell": {"a": 6.378, "b": 3.935, "c": 7.322, "beta": 110.66}, "sites": [["Y", "2e", 0.1879, 0.25, 0.4343], ["Sc", "2e", 0.1562, 0.25, 0.9269], ["O", "2e", 0.9691, 0.25, 0.1038], ["O", "2e", 0.9861, 0.25, 0.6333], ["Se", "2e", 0.5328, 0.25, 0.2551]], "relaxed_in": "r²SCAN", "starting_structure": "a calculated one from the Alexandria database"}, "values": {"sites": {"Y": {"Vzz_1e21_V_per_m2": 4.37, "asymmetry": 0.53}, "Sc": {"Vzz_1e21_V_per_m2": 4.28, "asymmetry": 0.53, "Vzz_axis": "along a", "isotope": "45Sc", "quadrupole_coupling_size_MHz": 22.7, "highest_NQR_line_MHz": 4.73}, "O1": {"Vzz_1e21_V_per_m2": -0.93, "asymmetry": 0.9, "isotope": "17O", "quadrupole_coupling_size_MHz": 0.574, "highest_NQR_line_MHz": 0.154}, "O2": {"Vzz_1e21_V_per_m2": 1.3, "asymmetry": 0.34, "isotope": "17O", "quadrupole_coupling_size_MHz": 0.804, "highest_NQR_line_MHz": 0.236}, "Se": {"Vzz_1e21_V_per_m2": 4.02, "asymmetry": 0.53}}}, "ground_state": {"method": "r²SCAN", "program": "dft", "energy_above_hull_meV_per_atom": 5, "magnetic_order": "none"}, "notes_on_the_results": {"notes": ["Where the asymmetry is near 1, Vzz's sign and axis say little."]}, "run_times": {"this_property": ["r²SCAN single point with electric field gradients (10 atoms, 210 k-points): 14 s on 4 vCPUs (AMD EPYC)."]}}